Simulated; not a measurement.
{"formula": "Cd2SnGeP4", "space_group": "I-4", "property": "point defect", "of": {"defect": "Li on Cd's site", "site": ["Cd", "2c", 0, 0.5, 0.25]}, "method": {"name": "DD-RSH-CAM supercell at one k-point, with the atoms held where r²SCAN left them after a search in PBEsol, and corrected for its size", "program": "VASP 6.6.1, with our DFT code for the band gap and the permittivities, and pydefect 0.10.1 for the correction", "known_error": "Four deep acceptors' levels were 0.4 to 1.2 eV deeper than measured."}, "notes": ["Only the nearest neighbours are listed, so longer bonds may be left out.", "A shallow level's depth isn't the hybrid's own, since the model takes its mass and permittivity from the study in r²SCAN."], "caution": "Some of these results are doubtful; see the notes after them.", "values": {"host_band_gap_eV": 1.43, "stable_charges": [0, -1], "transition_levels": [{"charges": "0/-1", "above_valence_band_eV": 0.03, "below_conduction_band_eV": 1.4, "kind": "shallow acceptor"}]}, "structure": {"cell": {"a": 5.845, "c": 11.227}, "sites": [["Cd", "2a", 0, 0, 0], ["Cd", "2c", 0, 0.5, 0.25], ["Sn", "2b", 0, 0, 0.5], ["Ge", "2d", 0, 0.5, 0.75], ["P", "8g", 0.2293, 0.2649, 0.6309]], "relaxed_in": "r²SCAN", "starting_structure": "a calculated one from the Open Quantum Materials Database"}, "ground_state": {"method": "r²SCAN", "program": "our DFT code", "energy_above_hull_meV_per_atom": 4, "magnetic_order": "none"}, "notes_on_the_results": {"notes": ["Charges from +1 to −1 were calculated, in a supercell of 48 atoms whose images lie 10.8 Å apart. There, at one mean-value k-point, away from Γ, VASP relaxed ten defect structures with PBEsol, and then, with r²SCAN, the best at each charge that the defect held. A relaxation stops, often at its first step in the second functional, once it is predicted to gain under 4 meV more in the first or 8 meV in the second, and that gain is counted. One that runs out of steps may have up to 50 meV left. The size correction (after Kumagai and Oba) uses a static permittivity of 13.4. Of two sites it is on the one that is lowest at a charge of −1, by 0.04 eV in PBEsol. Its other charges were started only there, and on another site its levels may differ.", "VASP then ran DD-RSH-CAM on two of the defect's structures and on the perfect cell, with the atoms held. Those are the states that were stable in r²SCAN or might become so, and the hybrid hasn't tested any other charge. The valence-band top is the perfect cell's highest level, moved by r²SCAN's step from its k-point to the true top, and the gap of 1.4 eV is DD-RSH-CAM's by our DFT code. These values leave out spin–orbit coupling, which hardly changes the ground state's gap. DD-RSH-CAM's share of exact exchange falls from 100% at short range to 9% at long range, which is the inverse of the crystal's electronic permittivity, and is half way between at 0.4 Å.", "As the Fermi level rises through the gap, the defect's charge goes from 0 to −1. (0/−1) is shallow: no deeper state of its hole was found, and a hydrogen-like model with a calculated band mass of 0.39 free-electron masses binds it by roughly 0.029 eV. No positive state was found to be stable in the gap.", "Counting from the valence-band top, the study from r²SCAN's energies, in HSE06's gap of 1.4 eV, has (0/−1) shallow, about 0.029 eV from the valence-band top by a hydrogen-like model.", "At a charge of −1, it has 4 P at 2.49 Å, where Cd had 4 P at 2.59 Å.", "In DD-RSH-CAM some of the charge is in a band at a charge of 0, so that state is left out.", "These further numbers aren't settled. A state at a charge of 0 isn't counted, since some of the charge is in a band. If it is counted, then by DD-RSH-CAM's own states, at 0 and −1, (0/−1) lies 0.05 eV above the valence-band top. The energy of so spread a hole depends on the cell. At its one k-point, the perfect crystal's highest filled level lies 0.29 eV below the valence-band top, and the hole gains up to 0.17 eV by exchange with itself.", "The remaining notes are on the crystal's structure and ground state.", "At its size, the gap in r²SCAN is typically 20 to 40% too narrow, by our tests, and can be under half the real one."]}, "run_times": {"this_property": ["Our DFT code, r²SCAN DFPT permittivity and Born charges with their ground state (8 atoms, 128 k-points, further k-points of its own for the field's response): 2.2 min on 16 vCPUs (AMD EPYC).", "Our DFT code, RPA@r²SCAN dielectric matrix at one q-point with its ground state (8 atoms, 4 k-points, 800 empty bands, 150 eV screening cutoff): 14 s on 16 vCPUs (Intel Xeon).", "Our DFT code, DD-RSH-CAM single point (8 atoms, 75 k-points): 26 s on 16 vCPUs (AMD EPYC).", "Our DFT code, DD-RSH-CAM's screened stand-in single point with band energies (8 atoms, 75 k-points, bands at 3 k-points): 46 s on 16 vCPUs (AMD EPYC).", "Our DFT code, r²SCAN single point (8 atoms, 4×4×4 k-mesh): 6 s on 4 vCPUs (Intel Xeon 6975P-C).", "Our DFT code, HSE06 single point with band energies (8 atoms, 75 k-points, bands at 3 k-points): 63 s on 16 vCPUs (AMD EPYC).", "Our DFT code, r²SCAN single point with band energies (8 atoms, 5×5×5 k-mesh, bands at 4 k-points): 11 s on 4 vCPUs (AMD EPYC).", "Our DFT code, r²SCAN DFPT Γ-point phonons, permittivity and Born charges with their ground state (8 atoms, 128 k-points, further k-points of its own for the field's response): 97 s on 16 vCPUs (AMD EPYC).", "pydefect, finite-size charge corrections, 10 runs: 2 to 3 s each on 4 vCPUs, summing to 21 s.", "Its runs, timed or not, include those on the perfect crystal, and the semilocal search for the defect's structures."]}}